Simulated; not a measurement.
{"formula": "ScAg2In", "space_group": "Fm-3m", "property": "surface energy and work function", "of": {"face": "(1 0 0)", "termination": "half a plane of Ag, with ScIn at 1.68 Å beneath it as cut"}, "method": {"name": "r²SCAN on a slab", "program": "dft", "known_error": "In our r²SCAN tests, work functions were 0.2 eV too low on average and up to 0.7 (37 faces of 16 crystals), and five elements' mean surface energies within 21% of measurement; compounds' are untested."}, "notes": ["The surface stress is rough: in our test on one face of a metal, it went from 0.8 to 1.9 N/m with the mesh and the thickness.", "The cut leaves half of one plane on each side, and a face that ends in a whole plane can have very different values.", "The cut breaks 17.6 Ag–Ag (3.37 Å), 17.6 Ag–In (2.92 Å), 17.6 Sc–Ag (2.92 Å) and 8.8 Sc–In (3.37 Å) bonds per nm², for the two new faces together.", "The slab is bare and stoichiometric. A learned potential (PET-OMat) chose its cut and starting positions, from which r²SCAN relaxed it. A reconstruction may have been missed, and no other thickness was tried."], "structure": {"cell": {"a": 6.74}, "sites": [["Sc", "4a", 0, 0, 0], ["Ag", "8c", 0.25, 0.25, 0.25], ["In", "4b", 0.5, 0.5, 0.5]], "relaxed_in": "r²SCAN", "starting_structure": "a measured one from the Crystallography Open Database", "slab": {"atoms": 40, "thickness_A": 16.8, "surface_cell": {"a": 4.77, "b": 9.53, "gamma": 90.0}}}, "values": {"surface_energy_J_per_m2": 1.29, "work_function_eV": 4.12, "tensile_surface_stress_averaged_over_directions_N_per_m": 1.3, "outer_atoms_move_out_from_slab_middle_A": {"Ag": -0.18}}, "ground_state": {"method": "r²SCAN", "program": "dft", "energy_above_hull_meV_per_atom": 0, "magnetic_order": "none"}, "notes_on_the_results": {"notes": ["Another cut of this face gives 1.29 J/m², as the mean of its two sides."]}, "run_times": {"this_property": ["The learned potential PET-OMat, first guess at the structure, which DFT may not use (4 atoms): 10 s on 4 vCPUs (Intel Xeon).", "The learned potential PET-OMat, screening and relaxations of candidate slabs, 3 runs (at most 112 atoms): from 37 s (1 face) to 68 s (8 faces) on 16 vCPUs, summing to 2.4 min.", "r²SCAN relaxation in a fixed cell (28 atoms, 48 k-points, cell with vacuum, 3 steps): 71 s on 4 vCPUs (Intel Xeon 6975P-C).", "r²SCAN relaxation in a fixed cell, 4 runs (cell with vacuum): from 14 s (16 atoms, 64 k-points, 5 steps) to 68 s (40 atoms, 32 k-points, 5 steps) on 16 vCPUs (AMD EPYC), summing to 2.4 min.", "r²SCAN single point, 6 runs: from 17 s (16 atoms, 144 k-points, cell with vacuum) to 73 s (40 atoms, 72 k-points, cell with vacuum) on 16 vCPUs (AMD EPYC), summing to 4.1 min.", "r²SCAN single point, 4 runs: from 31 s (4 atoms, 2,448 k-points) to 3.6 min (8 atoms, 1,428 k-points) on 4 vCPUs, summing to 6.2 min.", "Together these used 2.9 vCPU-hours.", "These runs were for 5 cuts of its faces together."]}}